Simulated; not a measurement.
{"formula": "HfZrTa2Si2", "space_group": "I4mm", "property": "orbital make-up of the electronic states", "method": {"name": "r²SCAN, with Löwdin's projections of the states", "program": "our DFT code", "known_error": "In our tests on 61 crystals, our DFT code and VASP agreed within 0.05 eV on a centre and 1 point on a share nine times in ten, but another choice of orbitals often changes a share by 10 to 60% of itself, and typically moves a centre by 0.1 eV, or by 0.3 for an early metal's d and 0.7 for a metal's p."}, "notes": ["Our DFT code projects the states on free atoms' orbitals, made orthogonal by Löwdin's method, and our own script averages over energy, so counts and shares are approximate.", "A shell's centre is the mean energy of the middle 80% of its filled states, over all its element's atoms, and its marks are the means around their 10% and 90% points. Its count includes its share of the bonds, so a formally empty shell has one too.", "Energies are from the Fermi level, and states are counted down to −17 eV. A shell may have gaps between its marks, so its centre is a mean and needn't be a level. Weight in a distant band can pull a mark far out, and the centre too.", "Densities of states are of both spins, and are converged to about 5%, except beside narrow peaks and in dips. Those at the Fermi level are averaged over about 0.1 eV, so beside a steep edge they take in its tail.", "The rest of the states lies in shells that aren't named, such as most elements' outer s, or in no orbital, as between the atoms. Most metals' empty p shells aren't projected on, so their neighbours' counts and shares take in part of that weight.", "These states are calculated without spin–orbit coupling, which would split Hf 5d and Ta 5d."], "values": {"filled_shells": {"Hf 5d": {"electrons_per_atom": 3.1, "centre_eV": -2.03, "lower_mark_eV": -6.0, "upper_mark_eV": -0.4}, "Zr 4d": {"electrons_per_atom": 3.1, "centre_eV": -1.91, "lower_mark_eV": -5.5, "upper_mark_eV": -0.4}, "Ta 5d": {"electrons_per_atom": 4.1, "centre_eV": -2.28, "lower_mark_eV": -5.4, "upper_mark_eV": -0.5}, "Si 3p": {"electrons_per_atom": 3.0, "centre_eV": -3.1, "lower_mark_eV": -5.1, "upper_mark_eV": -1.4}}, "states_at_the_fermi_level_per_eV_per_atom": 0.4, "mean_states_per_eV_per_atom_in_ranges_from_the_fermi_level": {"−1.5 to 0 eV": 0.78, "−0.3 to 0 eV": 0.55, "0 to 0.3 eV": 0.32, "0 to 1.5 eV": 0.4}, "shares_at_the_fermi_level_percent": {"Ta 5d": 44, "Zr 4d": 21, "Hf 5d": 19, "Si 3p": 10, "the rest": 6}, "states_at_the_fermi_level_per_eV_per_atom_of_its_element": {"Hf 5d": 0.45, "Zr 4d": 0.5, "Ta 5d": 0.53, "Si 3p": 0.12}}, "structure": {"cell": {"a": 3.832, "c": 14.652}, "sites": [["Hf", "2a", 0, 0, 0], ["Zr", "2a", 0, 0, 0.3551], ["Ta", "4b", 0, 0.5, 0.1768], ["Si", "2a", 0, 0, 0.5442], ["Si", "2a", 0, 0, 0.8102]], "relaxed_in": "r²SCAN", "starting_structure": "a calculated one from the Open Quantum Materials Database"}, "ground_state": {"method": "r²SCAN", "program": "our DFT code", "energy_above_hull_meV_per_atom": 30, "magnetic_order": "none"}, "notes_on_the_results": {"notes": ["Within 1.5 eV of the Fermi level the density of states, per eV and atom and averaged over about 0.1 eV, is highest (1.05) at −1.25 eV. It stays above half of that from −1.48 to −0.12 eV. Within 1.5 eV of the Fermi level it is lowest (0.20) at +0.40 eV."]}, "run_times": {"this_property": ["Our DFT code, r²SCAN single point with density of states (6 atoms, 10×10×10 k-mesh, 18×18×18 k-mesh for the density of states): 30 s on 16 vCPUs (AMD EPYC)."]}}